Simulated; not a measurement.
{"formula": "K3Pr2AcO6", "space_group": "C2/m", "property": "effective masses", "method": {"name": "r²SCAN without spin–orbit coupling or phonons, as the bare bands' conductivity masses, averaged over each edge's carriers at 300 K", "program": "Our DFT code and BoltzTraP2 26.3.1"}, "notes": ["A carrier's mass is the harmonic mean over directions.", "The distance to the next band is the least at one k-point, among the states within 0.1 eV of the edge.", "Spin–orbit coupling on its heavy atoms can change the masses markedly.", "Real 4f levels, which are left out, can lie within the gap, and then take the place of a band edge.", "Coordinates of k are in the reciprocal axes of the conventional cell.", "The remaining notes are on the crystal's structure and ground state.", "Pr is calculated as trivalent, with its 4f electrons held in the core, so their moment and levels are left out. Its PAW file is pslibrary's, regenerated with an added f projector that was set by agreement with VASP.", "Pr's filled 4f level can really lie above the anions' bands, and narrow the gap greatly.", "The gap in r²SCAN is usually too narrow, unless a real 4f level lies inside it.", "With spin–orbit coupling a gap in r²SCAN is usually too narrow, so it needn't be nearer the real one than the gap without.", "The ground state's values with spin–orbit coupling are our DFT code's without it, plus the changes that VASP finds in r²SCAN, since our DFT code can't add it with our PAW files that hold 4f electrons in the core."], "caution": "Some of these results are doubtful; see the notes after them.", "values": {"electron_mass_mₑ": 0.74, "electron_masses_by_direction_mₑ": {"at 16° from the normal to the ab plane": 0.67, "along b": 0.76, "at 16° from a": 0.81}, "electron_density_of_states_mass_mₑ": 1.4, "effective_density_of_conduction_states_at_300_K_per_cm3": 4.1e+19, "conduction_bottom_at": "zone-boundary point k = (0, 1, 0)", "distance_to_the_next_conduction_band_eV": 0.58, "hole_mass_mₑ": 3.7, "hole_masses_by_direction_mₑ": {"at 5° from a": 2.3, "along b": 3.0, "at 5° from the normal to the ab plane": 18}, "hole_density_of_states_mass_mₑ": 5.8, "effective_density_of_valence_states_at_300_K_per_cm3": 3.5e+20, "valence_top_at": "Γ", "distance_to_the_next_valence_band_eV": 0.03}, "structure": {"cell": {"a": 6.454, "b": 11.181, "c": 6.616, "beta": 108.95}, "sites": [["K", "2a", 0, 0, 0], ["K", "4g", 0, 0.3305, 0], ["Pr", "4h", 0, 0.1665, 0.5], ["Ac", "2d", 0, 0.5, 0.5], ["O", "4i", 0.2223, 0, 0.696], ["O", "8j", 0.2365, 0.3286, 0.6953]], "relaxed_in": "r²SCAN", "starting_structure": "a calculated one from the Alexandria database"}, "ground_state": {"method": "r²SCAN", "program": "our DFT code", "energy_above_hull_meV_per_atom": 3, "magnetic_order_without_4f_moments": "none"}, "notes_on_the_results": {"notes": ["The remaining notes are on the crystal's structure and ground state.", "The ground state's band edges weren't searched for again with spin–orbit coupling, so its gap with that may be too wide."], "on_the_method": {"known_error": "We have no test on bands as narrow as its holes', whose masses depend strongly on the functional, and whose real carriers often hop as small polarons."}}, "run_times": {"this_property": ["Our DFT code, r²SCAN single point with band energies, 5 runs (12 atoms, 36 k-points): from 19 s (bands at 88 k-points) to 28 s (bands at 287 k-points) on 16 vCPUs (Intel Xeon), summing to 2.0 min.", "BoltzTraP2, band interpolation and Boltzmann transport (12 atoms, 9 bands, 597 irreducible k-points): 7 s on 4 vCPUs (AMD EPYC).", "Together these used 32 vCPU-minutes."]}}